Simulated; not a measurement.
{"formula": "K3La2NpS6", "space_group": "C2/m", "property": "relaxed structure and formation energy", "method": {"name": "r²SCAN+rVV10", "program": "dft", "known_error": "On compounds of Pa to Cm in our tests, with or without rVV10, it missed over 50 measured formation enthalpies by 0.07 to 0.08 eV per atom and 147 volumes by 2.2% on average."}, "notes": ["A learned potential took the relaxation's first steps, and DFT finished it. No distortion of lower symmetry was looked for, except any that an order of spins or orbitals brings, so the crystal may be unstable against one.", "In our tests the cohesive energies of Th to Cm missed by up to 1 eV per atom.", "A label such as K1 counts that element's sites, in the structure's order.", "The formation energy is relative to bcc K, double hcp La, α-Np and orthorhombic S₈.", "A partly filled 5f shell has several states in r²SCAN, and a calculation can end in one that is up to 0.1 eV per atom above the lowest, with another gap and another ranking of the magnetic orders.", "The moments on neptunium are the spins alone, without the orbital moment, which opposes the spin and is usually as large or larger. The real moments on neptunium, and their order, may be quite different, or they may vanish.", "Neptunium has no stable isotope, so this crystal is radioactive.", "r²SCAN+rVV10 can choose the wrong magnetic order, or give one to a crystal that really has none."], "structure": {"cell": {"a": 7.33, "b": 12.698, "c": 7.653, "beta": 108.62}, "sites": [["K", "2a", 0, 0, 0], ["K", "4g", 0, 0.3325, 0], ["La", "4h", 0, 0.1665, 0.5], ["Np", "2d", 0, 0.5, 0.5], ["S", "4i", 0.243, 0, 0.7104], ["S", "8j", 0.2338, 0.3364, 0.7105]], "relaxed_in": "r²SCAN+rVV10", "before_relaxation": {"source": "a calculated one from the Alexandria database", "space_group": "C2/m", "cell": {"a": 7.347, "b": 12.726, "c": 7.758, "beta": 108.41}, "sites": [["K", "2a", 0, 0, 0], ["K", "4g", 0, 0.3327, 0], ["La", "4h", 0, 0.1666, 0.5], ["Np", "2d", 0, 0.5, 0.5], ["S", "4i", 0.2441, 0, 0.7057], ["S", "8j", 0.2311, 0.3376, 0.7061]]}}, "values": {"formation_energy_eV_per_atom": -2.117, "cohesive_energy_eV_per_atom": 5.0, "band_gap_eV": 1.3, "gap_is_direct": false, "least_direct_gap_eV": 1.31, "density_g_per_cm3": 4.06, "volume_Å3_per_atom": 28.12, "magnetic_order": "antiferromagnetic", "kind_of_order_is_decided_in_this_method": true, "net_moment_μB_per_formula_unit": 0.0, "dimensions_of_bonding": 3, "is_polar": false, "nearest_neighbours_Å": {"Np–S": 2.84, "La–S": 2.9, "K–S": 3.2}, "neighbours": {"K1": "6 S (4 at 3.20 and 2 at 3.26 Å) [KS₆ octahedron, angles 81 to 99°]", "K2": "6 S (2 at 3.20, 2 at 3.21 and 2 at 3.25 Å) [KS₆ octahedron, angles 81 to 98°]", "La": "6 S at 2.90 Å [LaS₆ octahedron, angles 84 to 95°]", "Np": "6 S at 2.84 Å [NpS₆ octahedron, angles 86 to 94°]", "S1": "1 Np at 2.84 Å, 2 La at 2.90 Å and 3 K (2 at 3.21 and 1 at 3.26 Å)", "S2": "1 Np at 2.84 Å, 2 La at 2.90 Å and 3 K (2 at 3.20 and 1 at 3.25 Å)"}}, "notes_on_the_results": {"notes": ["Through its 6 S, La shares edges with 3 La and 3 Np. Through its 6 S, Np shares edges with 6 La. That count leaves out K.", "No energy above the hull was calculated in this method.", "The spins lie 7.3 Å or more apart and hardly couple, so they would be paramagnetic at all but the lowest temperatures.", "Its gap is called direct or indirect in the zone of the magnetic cell, which is twice as large as the crystal's primitive cell and folds its bands. r²SCAN puts the filled 5f levels of neptunium too high and the empty ones too low, so the real gap may be much wider than r²SCAN's.", "The gap can differ in other magnetic orders that lie close in energy.", "The f electrons can settle in several states here, and a plain start needn't reach the lowest. So after a first relaxation and search of the magnetic orders, the DFT code searched for it, on coarse settings and with no symmetry imposed. The r²SCAN+rVV10 structure and order were then found again, starting from that search's orbitals. A lower state may still exist, as in a larger cell. Each search of the orbitals was also tried with a negligible U, of 10⁻⁶ eV, which can change where it ends. The crystal isn't compared with competing phases, since their orbitals weren't searched in that way. The ground state wasn't run with spin–orbit coupling."]}, "run_times": {"relaxation_and_ground_state": ["The learned potential PET-OMat, first guess at the structure, which DFT may not use (12 atoms): 8 s on 4 vCPUs (AMD EPYC).", "r²SCAN+rVV10 single point, 22 runs (spin-polarised): from 33 s (12 atoms, 40 k-points, light settings) to 3.2 min (24 atoms, 32 k-points) on 4 vCPUs (Intel Xeon), summing to 29 min.", "r²SCAN+rVV10 single point, 9 runs (spin-polarised): from 23 s (24 atoms, 15 k-points, light settings) to 3.4 min (24 atoms, 72 k-points) on 16 vCPUs, summing to 12 min.", "r²SCAN+rVV10 relaxation (12 atoms, 30 k-points, spin-polarised, 6 steps): 1.8 min on 16 vCPUs (Intel Xeon).", "r²SCAN+rVV10 relaxation (12 atoms, 30 k-points, spin-polarised, 4 steps): 5.1 min on 4 vCPUs (Intel Xeon).", "r²SCAN+rVV10 search for the lowest filling of the orbitals, 6 runs (spin-polarised, light settings): from 21 s (12 atoms, 8 k-points) to 3.2 min (24 atoms, 4 k-points) on 4 vCPUs (Intel Xeon), summing to 9.8 min.", "r²SCAN+rVV10 single point with band energies, 3 runs (24 atoms, 90 k-points, spin-polarised): from 3.1 min (bands at 15 k-points) to 3.9 min (bands at 59 k-points) on 16 vCPUs (Intel Xeon), summing to 10 min.", "Together these used 9.4 vCPU-hours."]}}